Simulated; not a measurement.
{"formula": "InSnF3", "space_group": "Cmc2_1", "property": "orbital make-up of the electronic states", "method": {"name": "r²SCAN+rVV10, with Löwdin's projections of the states", "program": "our DFT code", "known_error": "In our tests on 61 crystals, our DFT code and VASP agreed within 0.05 eV on a centre and 1 point on a share nine times in ten, but another choice of orbitals often changes a share by 10 to 60% of itself, and typically moves a centre by 0.1 eV, or by 0.3 for an early metal's d and 0.7 for a metal's p."}, "notes": ["Our DFT code projects the states on free atoms' orbitals, made orthogonal by Löwdin's method, and our own script averages over energy, so counts and shares are approximate.", "A shell's centre is the mean energy of the middle 80% of its filled states, over all its element's atoms, and its marks are the means around their 10% and 90% points. Its count includes its share of the bonds, so a formally empty shell has one too.", "What a shell has below the lowest energy that is counted, as in the 2s bands of N, O and F, is left out, so its count can be short.", "Energies are from the valence-band top, and states are counted down to −12 eV, or −17 for In 5s and Sn 5s. A shell may have gaps between its marks, so its centre is a mean and needn't be a level. Weight in a distant band can pull a mark far out, and the centre too.", "The shares of the highest filled and the lowest empty state are means over any states that are degenerate with them. Those within 0.3 eV can differ, since a flatter band nearby can outweigh that state.", "The rest of the states lies in shells that aren't named, such as most elements' outer s, or in no orbital, as between the atoms.", "These states are calculated without spin–orbit coupling, which would split In 5p and Sn 5p.", "The remaining notes are on the crystal's structure and ground state.", "The gap of a halide in r²SCAN+rVV10 is typically 25 to 35% too narrow, by our tests."], "caution": "The crystal's structure or ground state is in some doubt; see the notes after the results.", "values": {"filled_shells": {"In 5s": {"electrons_per_atom": 1.6, "centre_eV": -1.74, "lower_mark_eV": -6.2, "upper_mark_eV": -0.1}, "In 5p": {"electrons_per_atom": 0.7, "centre_eV": -3.14, "lower_mark_eV": -6.1, "upper_mark_eV": -0.3}, "Sn 5s": {"electrons_per_atom": 1.7, "centre_eV": -4.21, "lower_mark_eV": -7.8, "upper_mark_eV": -0.5}, "Sn 5p": {"electrons_per_atom": 0.9, "centre_eV": -4.13, "lower_mark_eV": -6.1, "upper_mark_eV": -1.0}, "F 2p": {"electrons_per_atom": 5.6, "centre_eV": -4.75, "lower_mark_eV": -6.6, "upper_mark_eV": -3.1}}, "shares_within_0.3_eV_of_the_valence_band_top_percent": {"In 5s": 56, "F 2p": 18, "Sn 5s": 11, "In 5p": 11, "Sn 5p": 4, "the rest": 1}, "shares_within_0.3_eV_of_the_conduction_band_bottom_percent": {"In 5p": 52, "Sn 5p": 24, "F 2p": 9, "Sn 5s": 4, "In 5s": 2, "the rest": 9}, "shares_of_the_highest_filled_state_percent": {"In 5s": 52, "F 2p": 21, "Sn 5s": 14, "In 5p": 9, "Sn 5p": 4, "the rest": 1}, "shares_of_the_lowest_empty_state_percent": {"Sn 5p": 45, "In 5p": 32, "F 2p": 7, "Sn 5s": 3, "In 5s": 1, "the rest": 12}}, "structure": {"cell": {"a": 3.629, "b": 15.592, "c": 6.467}, "sites": [["In", "4a", 0, 0.1536, 0], ["Sn", "4a", 0, 0.413, 0.0034], ["F", "4a", 0, -0.0005, 0.5759], ["F", "4a", 0, 0.1676, 0.6311], ["F", "4a", 0, 0.4224, 0.3292]], "relaxed_in": "r²SCAN+rVV10", "starting_structure": "a calculated one from the Alexandria database"}, "ground_state": {"method": "r²SCAN+rVV10", "program": "our DFT code", "energy_above_hull_meV_per_atom": 116, "magnetic_order": "none"}, "notes_on_the_results": {"notes": ["The remaining notes are on the crystal's structure and ground state.", "The crystal's relaxation moved far from the starting structure."]}, "run_times": {"this_property": ["Our DFT code, r²SCAN+rVV10 single point with density of states (10 atoms, 196 k-points, 2,304-point k-mesh for the density of states): 70 s on 16 vCPUs (Intel Xeon)."]}}